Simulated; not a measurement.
{"series": "Ru(C2H5)Cp(CO)2* + O* → Ru(C2H5)(CO)2* + cyclo[CH(O)CHCHCHCH]* (Cp is cyclopentadienyl, C5H5) on Ru(0001)", "what_changes": "the layer that covers the face", "about": "These values are gathered from the members' own records, and the series may have further members that aren't given here. A pair of members is compared in the methods that have both. The methods disagree on it if two put it in opposite orders, each by more than any stated margin, and it's otherwise too close to tell if one is within that margin. Signs are counted likewise. A percentage is null where the mean size is within the margin. Agreement between methods doesn't show that they're right.", "quantities": [{"quantity": "the top above the reactants, in eV", "methods_and_checks": ["Plane-wave PAW DFT. rev-vdW-DF2 made the structures and vibrations, from starts that learned potentials proposed, and r²SCAN+rVV10, optB88-vdW and RPBE are single points on those structures. optB88-vdW is close kin to rev-vdW-DF2, so their agreement shows little. RPBE has no dispersion, so it binds large fragments too weakly, to the slab and to each other. A star marks what is adsorbed. Energies are electronic, with no zero-point energy unless they say so. PET-MAD ran with D3 dispersion. A covered cell keeps its whole layer, and no barrier to getting through that is counted. Against 15 barriers of small molecules on Ru, Rh, Ir and NiAl, derived from measurements (three are those of functionals that match molecular beams, one of them RPBE), the mean absolute error was 0.41 eV (46% of the mean size) in rev-vdW-DF2, 0.50 (55%) in r²SCAN+rVV10, 0.35 (39%) in optB88-vdW and 0.16 (18%) in RPBE. On average rev-vdW-DF2 put the 7 from the gas 0.56 eV (77%) too low, the 5 splittings on the surface 0.29 eV (31%) too low and the 3 recombinations 0.28 eV (22%) too high. In rev-vdW-DF2, 29 differences between them of over 0.2 eV (0.87 on average) were 58% off, and 86% had the right sign. So rev-vdW-DF2 missed our pass mark (0.2 eV and 25%, with differences under 50% off and 85% right in sign). RPBE met it. Trends between faces are barely tested. No measured case had a halogen, a precursor or a large ligand, or was on Mo or a silicide. That check is of clean faces. Among spectators only two values were checked, water's binding among O on Ru and CO's barrier to burning among O on Rh (with 0.44 of a layer, against the measured 0.5), and the mean absolute error was 0.18 eV (20% of the mean size) in rev-vdW-DF2, 0.33 (37%) in r²SCAN+rVV10, 0.18 (21%) in optB88-vdW and 0.27 (30%) in RPBE. These are too few for a pass."], "members": [{"member": "none", "note": "On the lowest proposed path DFT couldn't converge this step's saddle, so the barrier is only an estimate, which may be too high or too low.", "rev-vdW-DF2": 1.82, "r²SCAN+rVV10": 2.01, "optB88-vdW": 1.73, "RPBE": 1.92}, {"member": "O*, 8 in the cell, or 5.0 a nm²", "note": "On the lowest proposed path DFT couldn't converge this step's saddle, so the barrier is only an estimate, which may be too high or too low. Its own record lists doubts.", "r²SCAN+rVV10": 2.15, "optB88-vdW": 1.9, "RPBE": 2.27}]}]}